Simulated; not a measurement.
{"material": "HfO2 with Ba on 3.12% of the cation sites and compensating vacancies on 1.56% of the O sites, as a (111) film at 0% biaxial strain", "series": ["Fluorite oxides with 1 Ba on cation sites and 1 anion vacancy, in a cell of 32 formula units, as a (111) film at 0% strain: the host changes", "HfO2 with 1 X on cation sites and 1 anion vacancy, in a cell of 32 formula units, as a (111) film at 0% strain: the element X changes", "HfO2 with n Ba on cation sites and n anion vacancies, in a cell of 32 formula units, as a (111) film at 0% strain: the number n changes", "HfO2 with 1 Ba on cation sites and 1 anion vacancy, in a cell of 32 formula units, as a (111) film: the strain changes"], "method": "Plane-wave PAW DFT in our DFT code, with static nuclei, in a neutral periodic cell of 32 formula units, Hf31BaO63. Structures were searched with the learned potential PET-MAD, which also proposed the steps, and relaxed on r²SCAN+rVV10's forces at the k-point (¼, ¼, ¼). Values in r²SCAN, PBEsol and LDA are each relaxed again in that functional, on its own lattice, and HSE06's are single points on the r²SCAN+rVV10 structures. Energies, gaps and charges are taken on four k-points that include Γ, after a search for lower electronic states, which also tries spin in the main method, and in the others if the gap is narrow. A gap is between the last filled and the first empty level there, a defect's included. The smooth cutoff is centred at 570 eV, or 510 eV in HSE06. The film is a bulk cell with no surfaces, whose plane is held at this strain from the same composition's stress-free polar phase (positive is tensile). It can stretch and shear out of that plane. The polar phase's long axis is a, its polar and spacer layers alternate along b, and its polar axis is c. Space groups are those of the pure oxides. The starting state was tested for a plateau by relaxing its atoms further, towards 0.001 eV/Å, and then its cell if they moved, and any fall of over 0.5 meV per formula unit was kept. The reversed states and any minimum on a route weren't tested so. The cations are in one fixed quasi-random arrangement. Coordinations are Hoppe's effective ones, with their weighted bond lengths. The dopants' and vacancies' sites aren't searched again in the reversed state, so it can differ in energy. Uniform reversal is a climbing elastic band on which the rows of anions along c are held in step, as is the ions' net shift along a and b. The atoms are otherwise free. A barrier is its top over the starting state. That top wasn't tested for a second unstable direction, so a lower way may lie beside it. The polarisation is half the charge that a reversal moves along c, by Berry phases. Those phases, and the images' and the reversed state's energies, are at (¼, ¼, ¼). The steepest slope is the field along c at which the band's own path would run downhill throughout. Nothing is relaxed in a field, so it only estimates the intrinsic coercive field. Real films switch by nuclei and moving walls, at lower fields. The free path holds no atoms, and its barrier depends on the cell's size. It was searched with PET-MAD, on which its way between the saddles rests. The other methods have only the saddle that is highest in the main one.", "known_errors": ["The checks against measurements give mean differences, for r²SCAN+rVV10 unless another method is named. Our marks were set beforehand. A value's is in brackets, and changes between compositions or stresses have to be within 50% of their size, with 80% going the right way.", "The polarisation by the tetragonal route, against spontaneous ones inferred from Y-doped HfO2 films: 12% off on 3 values (mark 20%). This met our marks.", "That polarisation, against √3 times the remanent one of (111) HfO2 films with Ce, Y or Zr: 2.1 times as large on 5 values (mark 20%); the changes are 46% off; 2 of 2 go the right way. This missed our marks. A remanent value counts only the part of a film that is polar and switches.", "The steepest slope of a uniform reversal's energy against its polarisation, on the route where it's least, against the coercive fields along c of (111) HfO2 films with Ce, Y or Zr: 7.7 times as large on 5 values (mark 50%). This missed our marks. Films switch by nuclei and moving walls.", "Barriers have no measured values. Other dopants weren't checked, nor the effects of vacancies or strain.", "VASP's r²SCAN+rVV10 differs by 4% on 22 barriers (of 74 meV per formula unit on average).", "In undoped crystals, on 24 barriers (of 106 meV per formula unit on average), the differences from the RPA are 5% for r²SCAN+rVV10, 7% for r²SCAN, 5% for PBEsol, 9% for LDA and 12% for HSE06.", "The free path is searched twice, the second time harder, and the lower sound one is kept. ", "Our DFT code warns that the Berry phases' mesh is coarse, but 2×2×4 k-points changed 15 polarisations by 0.3% at most.", "Another quasi-random arrangement of the dopants changed 48 uniform barriers by 11% on average, and 37 meV per formula unit at most."], "starting_state": {"r²SCAN+rVV10": {"a_b_c_A": [5.253, 5.02, 5.066], "volume_per_cation_site_A3": 33.4, "by_element": {"Ba": {"coordination": 6.9, "bond_A": 2.589, "bader_charge_e": 1.52}, "Hf": {"coordination": 6.7, "bond_A": 2.128, "bader_charge_e": 2.73}, "O": {"coordination": 3.3, "bond_A": 2.128, "bader_charge_e": -1.36}}, "mean_anion_shifts_from_fluorite_A": {"tetragonal_along_a": 0.351, "polar_along_c": 0.29, "antipolar_along_c": 0.29}, "mean_stress_in_the_plane_GPa": -0.2}, "gap_eV": {"r²SCAN+rVV10": 4.5, "HSE06": 5.58}}, "uniform_reversal": {"by the tetragonal structure": {"motion": "The threefold oxygens go back through their fluorite sites, and the same layers end polar.", "barrier_meV_per_formula_unit": {"r²SCAN+rVV10": 78.5, "r²SCAN": 73.8, "PBEsol": 70.9, "LDA": 74.7, "HSE06": 69.0}, "polarisation_uC_per_cm2": {"r²SCAN+rVV10": 49.0, "r²SCAN": 47.1, "PBEsol": 49.4, "LDA": 51.6}, "steepest_slope_as_a_field_there_and_back_MV_per_cm": {"r²SCAN+rVV10": [19.5, 7.8], "r²SCAN": [19.0, 7.3], "PBEsol": [18.2, 7.9], "LDA": [19.2, 8.6]}, "reversed_state's_energy_meV_per_formula_unit": {"r²SCAN+rVV10": 55.8, "r²SCAN": 51.9, "PBEsol": 48.1, "LDA": 51.7}, "r²SCAN+rVV10": {"tetragonal_minimum": "a distorted one, in which only 18% of the Hf and Zr that could have eight bonds keep them", "polarisation_normal_to_the_film_uC_per_cm2": 28.5, "anions'_mean_travel_against_the_cations_A": 0.533, "effective_charge_of_an_anion_over_that_travel_e": -1.95, "images": {"charge_switched_uC_per_cm2": [0.0, 6.8, 14.2, 21.8, 30.1, 42.4, 50.9, 58.0, 67.3, 75.8, 84.6, 91.9, 98.1], "energy_meV_per_formula_unit": [0.0, 13.1, 42.1, 66.0, 74.3, 65.6, 57.6, 64.1, 74.8, 78.5, 73.4, 62.5, 55.8], "largest_force_left_eV_per_A": 0.04}}, "top": {"r²SCAN+rVV10": {"a_b_c_A": [5.22, 5.058, 5.082], "angles_deg": [89.4, 90.3, 90.0], "volume_per_cation_site_A3": 33.54, "by_element": {"Ba": {"coordination": 7.1, "bond_A": 2.556, "bader_charge_e": 1.53}, "Hf": {"coordination": 6.4, "bond_A": 2.121, "bader_charge_e": 2.73}, "O": {"coordination": 3.2, "bond_A": 2.124, "bader_charge_e": -1.37}}, "mean_anion_shifts_from_fluorite_A": {"tetragonal_along_a": 0.305, "polar_along_c": -0.117, "antipolar_along_c": -0.106}, "mean_stress_in_the_plane_GPa": -1.6}, "gap_eV": {"r²SCAN+rVV10": 4.63, "HSE06": 5.75}}}, "with the layers changing roles": {"motion": "The spacer layers turn polar as the polar ones turn into spacers. Halfway is the Pbcn structure, or the tetragonal one where the antipolar shift vanishes.", "barrier_meV_per_formula_unit": {"r²SCAN+rVV10": 92.5, "r²SCAN": 68.8, "PBEsol": 83.8, "HSE06": 61.0}, "HSE06_along_the_band": {"about": "The r²SCAN+rVV10 top is image 7, where the start is 0. HSE06 was run on each inner image whose r²SCAN+rVV10 energy over the start is positive and exceeds 80% of HSE06's at that top, and its highest counts as its top. Its own path wasn't relaxed.", "energy_by_image_meV_per_formula_unit": {"3": 42.9, "4": 51.8, "5": 55.7, "6": 57.2, "7": 59.9, "8": 61.0, "9": 56.4, "10": 45.6}}, "another_way": "In r²SCAN+rVV10 this band keeps an antipolar shift halfway, as the Pbcn structure does. A second band to the same state, begun by the tetragonal structure, has a barrier of 88.2 meV per formula unit. So this route's other values aren't for the lowest way to that state.", "polarisation_uC_per_cm2": {"r²SCAN+rVV10": 49.7, "r²SCAN": 47.4, "PBEsol": 49.8, "LDA": 52.5}, "steepest_slope_as_a_field_there_and_back_MV_per_cm": {"r²SCAN+rVV10": [15.2, 11.4], "r²SCAN": [12.6, 9.3], "PBEsol": [14.3, 10.8]}, "reversed_state's_energy_meV_per_formula_unit": {"r²SCAN+rVV10": 31.5, "r²SCAN": 28.3, "PBEsol": 28.6, "LDA": 32.5}, "no_field": "In LDA the band takes another way, or is too irregular for one.", "antipolar_shift_near_halfway_A": {"r²SCAN+rVV10": 0.28, "r²SCAN": 0.29, "PBEsol": 0.27, "LDA": 0.03}, "r²SCAN+rVV10": {"polarisation_normal_to_the_film_uC_per_cm2": 28.9, "anions'_mean_travel_against_the_cations_A": 0.542, "effective_charge_of_an_anion_over_that_travel_e": -1.94, "images": {"charge_switched_uC_per_cm2": [0.0, 8.3, 17.6, 27.1, 36.4, 44.5, 51.5, 59.0, 66.6, 74.9, 83.7, 92.0, 99.4], "energy_meV_per_formula_unit": [0.0, 13.7, 42.6, 64.5, 79.2, 87.5, 91.2, 92.6, 90.1, 79.1, 61.0, 41.7, 31.5], "largest_force_left_eV_per_A": 0.04}}, "top": {"r²SCAN+rVV10": {"a_b_c_A": [5.441, 4.997, 5.149], "angles_deg": [89.4, 87.1, 88.1], "volume_per_cation_site_A3": 34.93, "by_element": {"Ba": {"coordination": 6.1, "bond_A": 2.563, "bader_charge_e": 1.54}, "Hf": {"coordination": 5.8, "bond_A": 2.09, "bader_charge_e": 2.72}, "O": {"coordination": 2.9, "bond_A": 2.094, "bader_charge_e": -1.36}}, "mean_anion_shifts_from_fluorite_A": {"tetragonal_along_a": 0.43, "polar_along_c": -0.028, "antipolar_along_c": 0.27}, "mean_stress_in_the_plane_GPa": -1.4}, "gap_eV": {"r²SCAN+rVV10": 4.61, "HSE06": 5.68}}}, "across the cation planes": {"motion": "The threefold oxygens go on through a plane of cations, by the Pbcm structure. That moves charge the opposite way to the other two routes.", "barrier_meV_per_formula_unit": {"r²SCAN+rVV10": 158.3, "r²SCAN": 169.6, "PBEsol": 157.9, "LDA": 155.0, "HSE06": 183.0}, "polarisation_uC_per_cm2": {"r²SCAN+rVV10": 64.8, "r²SCAN": 66.3, "PBEsol": 64.9, "LDA": 64.5}, "steepest_slope_as_a_field_there_and_back_MV_per_cm": {"r²SCAN+rVV10": [20.0, 18.2], "r²SCAN": [20.6, 18.9], "PBEsol": [20.5, 18.8], "LDA": [22.1, 19.9]}, "reversed_state's_energy_meV_per_formula_unit": {"r²SCAN+rVV10": -0.1, "r²SCAN": -0.1, "PBEsol": -0.1, "LDA": -0.2}, "r²SCAN+rVV10": {"polarisation_normal_to_the_film_uC_per_cm2": 37.7, "anions'_mean_travel_against_the_cations_A": 0.668, "effective_charge_of_an_anion_over_that_travel_e": -2.05, "images": {"charge_switched_uC_per_cm2": [0.0, 7.5, 17.9, 30.7, 46.0, 63.7, 81.2, 97.1, 110.9, 121.9, 129.6], "energy_meV_per_formula_unit": [0.0, 10.5, 47.4, 98.6, 141.5, 157.9, 141.6, 98.0, 46.9, 11.0, -0.1], "largest_force_left_eV_per_A": 0.08}}, "top": {"r²SCAN+rVV10": {"a_b_c_A": [5.281, 4.967, 5.013], "angles_deg": [91.3, 90.3, 90.2], "volume_per_cation_site_A3": 32.87, "by_element": {"Ba": {"coordination": 7.3, "bond_A": 2.617, "bader_charge_e": 1.52}, "Hf": {"coordination": 6.1, "bond_A": 2.115, "bader_charge_e": 2.71}, "O": {"coordination": 3.0, "bond_A": 2.106, "bader_charge_e": -1.36}}, "mean_anion_shifts_from_fluorite_A": {"tetragonal_along_a": 0.36, "polar_along_c": 0.612, "antipolar_along_c": 0.61}, "mean_stress_in_the_plane_GPa": 1.1}, "gap_eV": {"r²SCAN+rVV10": 4.12, "HSE06": 5.17}}}}, "easiest_uniform_route": {"r²SCAN+rVV10": "by the tetragonal structure", "r²SCAN": "with the layers changing roles", "PBEsol": "by the tetragonal structure", "HSE06": "with the layers changing roles", "note": "r²SCAN+rVV10 counts the second band with the layers changing roles. The other methods have only the first bands."}, "lowest_free_path_found": {"search": "PET-MAD relaxed 14 paths, towards 3 reversed states. The one that was kept, by its r²SCAN+rVV10 top, began as the route across the cation planes, taken by single rows of oxygen. It has 7 high summits in PET-MAD, of which r²SCAN+rVV10 refined 1. No path began from the second, lower band with the layers changing roles, which might have led to a lower one.", "barrier_meV_per_formula_unit": {"r²SCAN+rVV10": 51.7, "r²SCAN": 50.5, "PBEsol": 47.1, "LDA": 50.6, "HSE06": 48.1}, "PET-MAD": {"deepest_well_on_the_way_under_both_polar_states_meV_per_formula_unit": 13}, "r²SCAN+rVV10": {"barrier_eV_per_cell": 1.65, "barrier_over_the_lowest_uniform_one": 0.66, "rows_of_oxygen_at_the_top": {"under a fifth of the way": 6, "on their way": 2, "over four fifths of the way": 0}}, "top": {"r²SCAN+rVV10": {"a_b_c_A": [5.218, 5.048, 5.134], "angles_deg": [89.0, 89.7, 90.1], "volume_per_cation_site_A3": 33.81, "by_element": {"Ba": {"coordination": 7.0, "bond_A": 2.601, "bader_charge_e": 1.53}, "Hf": {"coordination": 6.5, "bond_A": 2.129, "bader_charge_e": 2.72}, "O": {"coordination": 3.3, "bond_A": 2.128, "bader_charge_e": -1.36}}, "mean_anion_shifts_from_fluorite_A": {"tetragonal_along_a": 0.328, "polar_along_c": 0.418, "antipolar_along_c": 0.419}, "mean_stress_in_the_plane_GPa": 2.6}, "gap_eV": {"r²SCAN+rVV10": 4.58, "HSE06": 5.67}}}, "changes": {"from": "HfO2 with Ba on 3.12% of the cation sites and compensating vacancies on 1.56% of the O sites, stress-free", "the barrier to uniform reversal by the tetragonal structure, in meV per formula unit": {"r²SCAN+rVV10": -7.1, "r²SCAN": -7.8, "PBEsol": -6.5, "LDA": -3.6, "HSE06": -6.1, "methods_agree_on_the_sign": "yes"}, "the barrier to uniform reversal with the layers changing roles, in meV per formula unit": {"r²SCAN+rVV10": -5.6, "r²SCAN": -2.9, "PBEsol": -10.0, "HSE06": 1.6, "methods_agree_on_the_sign": "too close to tell among these, but there is no value in LDA", "note": "The other case's record lists a doubt on this."}, "the barrier to uniform reversal across the cation planes, in meV per formula unit": {"r²SCAN+rVV10": 0.2, "r²SCAN": -0.1, "PBEsol": 0.1, "LDA": 0.7, "HSE06": -2.2, "methods_agree_on_the_sign": "too close to tell"}, "the barrier on the lowest free path found, in meV per formula unit": {"r²SCAN+rVV10": -3.7, "r²SCAN": -8.8, "PBEsol": -7.1, "LDA": -3.2, "methods_agree_on_the_sign": "yes"}, "the polarisation that reverses by the tetragonal structure, in μC/cm²": {"r²SCAN+rVV10": 0.4, "r²SCAN": 0.4, "PBEsol": 0.4, "LDA": 0.3, "methods_agree_on_the_sign": "too close to tell"}, "the polarisation that reverses across the cation planes, in μC/cm²": {"r²SCAN+rVV10": 0.0, "r²SCAN": 0.0, "PBEsol": 0.0, "LDA": 0.1, "methods_agree_on_the_sign": "too close to tell"}}, "r²SCAN+rVV10_structure_at_the_top_by_the_tetragonal_structure": {"cell_A": [[10.439, 0.078, 0.022], [-0.067, 10.116, 0.022], [-0.067, 0.078, 10.163]], "fractional_positions": {"Ba": "0.9768 0.9775 0.0035", "Hf": "0.9944 0.0090 0.5379; 0.0099 0.2345 0.2695; 0.0161 0.2528 0.7759; 0.9937 0.5082 0.0252; 0.9872 0.5010 0.5172; 0.9926 0.7536 0.2885; 0.0261 0.7333 0.7588; 0.2545 0.0002 0.2754; 0.2681 0.0113 0.7814; 0.2352 0.2425 0.0266; 0.2405 0.2465 0.5228; 0.2575 0.5042 0.2773; 0.2702 0.5110 0.7803; 0.2381 0.7396 0.0334; 0.2493 0.7560 0.5230; 0.4915 0.0069 0.0315; 0.4944 0.0057 0.5265; 0.4988 0.2468 0.2737; 0.5081 0.2553 0.7775; 0.4917 0.5096 0.0333; 0.4909 0.5010 0.5219; 0.5072 0.7463 0.2866; 0.5119 0.7456 0.7750; 0.7515 0.0124 0.2831; 0.7488 0.0241 0.7668; 0.7365 0.2432 0.0277; 0.7425 0.2570 0.5225; 0.7635 0.4962 0.2704; 0.7674 0.5124 0.7811; 0.7406 0.7421 0.0451; 0.7511 0.7576 0.5329", "O": "0.1428 0.1149 0.1569; 0.1023 0.1103 0.4017; 0.1487 0.1121 0.6470; 0.1226 0.1257 0.8884; 0.0691 0.3393 0.1012; 0.1660 0.3485 0.3570; 0.0776 0.3482 0.6040; 0.1774 0.3595 0.8612; 0.1475 0.5864 0.1347; 0.1013 0.6112 0.3914; 0.1505 0.6163 0.6457; 0.1183 0.6146 0.8946; 0.0971 0.8278 0.1413; 0.1580 0.8591 0.3775; 0.0984 0.8576 0.6201; 0.1669 0.8585 0.8707; 0.3880 0.1387 0.1475; 0.3530 0.1310 0.3970; 0.3965 0.1409 0.6468; 0.3633 0.1443 0.8995; 0.3344 0.3943 0.1207; 0.4104 0.3906 0.3760; 0.3296 0.3973 0.6207; 0.4261 0.4080 0.8720; 0.3904 0.6400 0.1549; 0.3531 0.6323 0.4011; 0.4042 0.6368 0.6505; 0.3653 0.6459 0.9015; 0.3339 0.8984 0.1197; 0.4050 0.8858 0.3860; 0.3476 0.8917 0.6315; 0.4357 0.9033 0.8709; 0.6330 0.1092 0.1473; 0.6022 0.1271 0.3959; 0.6398 0.1333 0.6413; 0.6058 0.1252 0.8964; 0.5856 0.3591 0.1323; 0.6551 0.3758 0.3863; 0.5866 0.3747 0.6363; 0.6703 0.3730 0.8820; 0.6357 0.6129 0.1671; 0.6019 0.6367 0.4232; 0.6576 0.6396 0.6682; 0.6123 0.6354 0.9151; 0.5817 0.8544 0.1302; 0.6512 0.8776 0.3963; 0.6060 0.8849 0.6506; 0.7254 0.8923 0.9129; 0.8693 0.1458 0.1583; 0.8544 0.1316 0.4060; 0.8928 0.1409 0.6478; 0.8519 0.1620 0.8824; 0.8270 0.4058 0.1024; 0.9131 0.3864 0.3635; 0.8283 0.4049 0.6165; 0.9333 0.4183 0.8513; 0.8954 0.6285 0.1575; 0.8459 0.6293 0.4038; 0.9029 0.6345 0.6444; 0.8699 0.6608 0.9039; 0.8337 0.8657 0.1762; 0.9009 0.8793 0.4160; 0.8626 0.8864 0.6742"}}, "notes_on_the_results": {"doubts": ["In LDA the band with the layers changing roles settled on another way than in r²SCAN+rVV10, so its top (83.0 meV per formula unit) isn't counted as this route's barrier."]}, "run_times": ["tighter r²SCAN+rVV10 relaxations of the phases in our DFT code, 6 runs (95 atoms): 55 to 137 s each on 8 vCPUs (AMD EPYC, Intel Xeon).", "one route's r²SCAN+rVV10 relaxations and elastic bands in our DFT code, with starts and steps from PET-MAD, 5 runs (95 atoms): 716 to 1,601 s each on 8 vCPUs (Intel Xeon).", "a search for paths with PET-MAD, and its r²SCAN+rVV10 saddles in our DFT code, 2 runs (95 atoms): 1,080 to 1,204 s each on 16 vCPUs (Intel Xeon).", "r²SCAN+rVV10 single points in our DFT code, with a search for lower electronic states and Bader charges (95 atoms): 2,188 s on 8 vCPUs (Intel Xeon).", "the phases, bands and saddle relaxed again in r²SCAN, in our DFT code, with steps from PET-MAD (95 atoms): 2,550 s on 8 vCPUs (Intel Xeon).", "tighter r²SCAN relaxations of the phases in our DFT code (95 atoms): 279 s on 8 vCPUs (AMD EPYC).", "r²SCAN single points in our DFT code, with a search for lower electronic states (95 atoms): 3,041 s on 8 vCPUs (Intel Xeon).", "the phases, bands and saddle relaxed again in PBEsol, in our DFT code, with steps from PET-MAD (95 atoms): 1,641 s on 8 vCPUs (AMD EPYC).", "tighter PBEsol relaxations of the phases in our DFT code (95 atoms): 736 s on 8 vCPUs (Intel Xeon).", "PBEsol single points in our DFT code, with a search for lower electronic states (95 atoms): 303 s on 8 vCPUs (Intel Xeon).", "the phases, bands and saddle relaxed again in LDA, in our DFT code, with steps from PET-MAD (95 atoms): 2,850 s on 8 vCPUs (Intel Xeon).", "tighter LDA relaxations of the phases in our DFT code (95 atoms): 223 s on 8 vCPUs (Intel Xeon).", "LDA single points in our DFT code, with a search for lower electronic states (95 atoms): 204 s on 8 vCPUs (AMD EPYC).", "HSE06 single points in our DFT code, with a search for lower electronic states (95 atoms): 3,108 s on 16 vCPUs (AMD EPYC).", "r²SCAN+rVV10 single points in our DFT code, with a search for lower electronic states and Berry phases (95 atoms): 2,026 s on 8 vCPUs (AMD EPYC).", "r²SCAN single points in our DFT code, with a search for lower electronic states and Berry phases (95 atoms): 3,319 s on 8 vCPUs (Intel Xeon).", "PBEsol single points in our DFT code, with a search for lower electronic states and Berry phases (95 atoms): 593 s on 8 vCPUs (AMD EPYC).", "LDA single points in our DFT code, with a search for lower electronic states and Berry phases (95 atoms): 490 s on 8 vCPUs (AMD EPYC).", "r²SCAN+rVV10 single points in our DFT code, with a search for lower electronic states (95 atoms): 188 s on 8 vCPUs (AMD EPYC).", "HSE06 single points in our DFT code, with a search for lower electronic states (95 atoms): 75 s on one H100."]}